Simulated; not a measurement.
{"material": "amorphous SiO₂/largely crystalline HfO₂ with an oxide layer of Pr, at 10.9×10¹⁴ cations/cm²", "family": "thinner and thicker dipole layers between amorphous silica and largely crystalline hafnia", "design": {"dopant": "Pr", "codopant": null, "share": 50, "cations": 12}, "added_cations_1e14_per_cm2": {"Pr": 10.88}, "method": "Learned potentials made this structure. NEP89 quenched the two films, and PET-MAD relaxed them, and then, with every mass set to 25 u, melted the middle of the stack at 5000 K, held it at 3200 K for 4.5 ps, cooled it to 1400 K in 9 ps and then to 100 K, and relaxed it. r²SCAN in our DFT code at 500 eV (PAW, Γ point, dipole correction) then relaxed it for up to 12 steps, towards 0.12 eV/Å. Atoms tagged 0 stayed where the potentials put them, and those tagged 2 moved as one body. The undoped stacks' and crystalline oxides' values were calculated beforehand in our DFT code, with the same PAW files. A threshold shift is the vacuum step of a blank, which is the same stack with a layer of HfO₂, less this stack's. The learned potential is poor for open 4f shells, so it melted La in place of Pr, and only the DFT relaxation tells the two apart. There Pr is trivalent, with its 4f electrons held in the core, so their levels are left out of the gap. The blank's layer has as many cations as this one. What HSE06 adds to the blank is taken from a blank with eight. No cell was tested for whether bonds still join the silica to the hafnia.", "check_against_measurements": "At this dose the method failed its check. With La, Al and Y, mean shifts from the blank were 0.37 V off, where predicting no shift gives 0.29, though the three came out in the measured order. From the stack with no layer, which wasn't the check's zero, they were 0.20 V off. The measured values were interpolated or scaled from other doses, and the other elements and quantities are unchecked at this one. No measured shift was compared for Pr.", "limits": "There is no silicon channel, gate metal or fixed charge, and the layer was put at the interface by hand. The potentials have no explicit long-range electrostatics. PET-MAD's energies favour large dipoles more than r²SCAN's do, so it probably exaggerates differences between layers. The slab's free faces can set its gap. The melt's height is fixed by an assumed volume for each oxide, which the added thickness mostly repeats.", "note": "This is one small glass. Its step scatters from glass to glass by 0.6 to 1.2 V, depending on the layer, so only the mean of many is a prediction. A state's shares are as our DFT code divides it among the atoms, and another division would give other shares.", "caution": "Some of these results are doubtful; see the notes after them.", "zero_of_the_shifts": "The blank only adds HfO₂ to HfO₂, which should shift nothing, yet its vacuum step lies 0.41 ± 0.05 V from that of the stack with no layer, for an unknown cause. So the zero of these shifts is unsure by about that much, and those from the blank were mostly more negative than the measured ones.", "threshold_shift_of_all_cells_V": {"mean": -0.858, "standard_error": 0.08, "cells": 127, "mean_from_the_stack_with_no_layer": -0.445}, "r2SCAN": {"vacuum_step_hafnia_less_silica_eV": -0.919, "slab_gap_eV": 3.856, "highest_filled_state_shares": {"O": 0.93, "Si": 0.04, "Hf": 0.0, "Pr": 0.03}, "lowest_empty_state_shares": {"O": 0.57, "Si": 0.06, "Hf": 0.06, "Pr": 0.31}, "threshold_shift_V": -0.89, "largest_force_left_eV_per_angstrom": 0.464, "dopants": {"Pr": {"effective_coordination_number": 5.32, "oxygen_bond_angstrom": 2.408, "share_of_its_oxygens_on_Si": 0.65, "share_of_its_oxygens_on_Hf": 0.49}}, "Si_O_Si_bridges": 35, "oxygens_on_one_Si": 26, "O_O_bonds": 0}, "structure_from_the_learned_potentials": {"cell_angstrom": [10.5, 10.5, 31.0], "elements": "O Si Si Si O O O Si O O O Si Si O Si O Si Si Si O Si O O Si O O O Si Si O O O O O Si O O Si O O Si O O O O Si O O Si O O O O Si O Si O O O Si Si O O Si O O O O O O O O Hf O O Hf O O O O Hf O O Hf Hf O Hf O O O Hf O Hf O O O O O Hf O Hf O O O Hf O O Hf O O Hf Hf O O Hf O O O O Hf Hf O O O O Hf O Hf O O Hf O O O Hf O O O Hf O Hf O O Hf Pr Pr Pr O O O Pr O O O O Pr O O O Pr Pr O O Pr O Pr O O Pr Pr O O O Pr", "tags": "111000111110010001101110010110011100010110000011001010110000011100100001212122111212211222111112212121112212111121222211221111222212112222221121111111111111111111111111111111", "positions_angstrom": [[6.205, 9.318, 13.545], [8.588, 6.834, 16.99], [0.772, 7.116, 16.091], [1.159, 3.825, 5.991], [6.919, 7.622, 6.007], [6.469, 1.469, 6.228], [0.086, 4.526, 10.089], [0.241, 5.558, 11.38], [9.544, 0.484, 12.894], [6.862, 0.77, 11.905], [8.962, 2.722, 11.572], [8.874, 3.632, 6.317], [10.361, 4.846, 8.492], [3.255, 4.007, 17.1], [3.841, 4.795, 5.795], [1.033, 4.197, 7.578], [7.846, 0.888, 6.906], [8.193, 4.126, 11.925], [4.189, 9.391, 10.078], [4.77, 3.497, 5.396], [2.308, 6.442, 13.392], [9.943, 0.73, 10.269], [3.223, 7.977, 10.34], [8.081, 8.376, 6.891], [1.217, 0.791, 8.228], [1.504, 5.375, 12.408], [1.856, 8.238, 7.409], [1.156, 2.006, 15.436], [0.593, 10.428, 9.467], [8.982, 2.022, 6.61], [10.392, 9.069, 8.86], [1.142, 0.457, 14.841], [1.581, 6.587, 14.818], [9.732, 6.629, 15.842], [2.26, 1.358, 7.125], [3.602, 4.779, 7.394], [3.718, 9.927, 8.618], [10.06, 1.512, 11.787], [2.317, 4.683, 5.203], [6.55, 6.846, 14.229], [6.247, 0.503, 13.395], [7.567, 8.204, 8.45], [1.594, 2.268, 5.976], [10.159, 4.002, 5.365], [4.715, 6.122, 5.473], [6.066, 3.047, 6.279], [7.261, 7.51, 11.687], [9.348, 5.286, 12.175], [0.318, 7.854, 7.884], [0.245, 6.421, 8.658], [1.428, 9.703, 10.735], [8.157, 9.908, 6.35], [7.041, 0.906, 14.841], [4.162, 3.597, 8.336], [7.215, 4.361, 10.645], [7.244, 7.924, 13.252], [7.372, 3.883, 5.755], [3.384, 2.216, 7.938], [7.768, 0.681, 8.491], [3.17, 9.232, 7.242], [5.41, 7.195, 6.483], [4.43, 3.836, 9.892], [0.512, 7.148, 10.955], [1.795, 8.139, 11.129], [5.585, 6.609, 7.998], [2.811, 0.039, 6.349], [4.051, 0.135, 11.066], [9.612, 7.793, 6.763], [8.996, 4.578, 7.639], [4.389, 8.449, 6.551], [5.712, 3.369, 7.851], [5.647, 8.789, 10.105], [4.307, 0.063, 25.369], [5.893, 3.406, 15.988], [5.78, 0.064, 23.984], [8.304, 10.464, 21.624], [3.015, 8.82, 25.741], [8.3, 7.062, 23.789], [7.035, 1.783, 22.158], [5.23, 2.344, 18.549], [3.079, 2.436, 18.264], [8.303, 3.563, 23.791], [2.562, 7.166, 19.718], [4.308, 3.563, 25.371], [6.892, 5.316, 24.275], [1.706, 1.816, 22.11], [5.971, 1.763, 20.397], [5.775, 7.064, 23.982], [0.208, 1.813, 25.792], [0.208, 8.814, 25.794], [2.564, 10.114, 16.282], [7.359, 5.267, 22.072], [8.445, 3.498, 21.662], [7.16, 3.442, 20.083], [4.83, 6.49, 21.212], [3.054, 0.064, 23.783], [5.455, 8.812, 25.797], [1.669, 8.776, 22.066], [9.56, 3.563, 25.372], [1.374, 2.583, 19.38], [1.641, 5.318, 24.27], [9.235, 9.283, 20.331], [1.95, 5.423, 22.069], [9.234, 1.616, 20.905], [1.645, 1.815, 24.268], [0.524, 7.066, 23.979], [4.116, 9.029, 21.38], [6.895, 1.813, 24.277], [9.391, 10.253, 17.778], [7.779, 2.266, 17.359], [2.752, 0.046, 21.54], [3.013, 7.162, 21.72], [5.78, 3.564, 23.984], [7.922, 5.366, 17.093], [1.644, 8.816, 24.267], [0.529, 0.065, 23.978], [0.206, 5.315, 25.794], [5.453, 5.315, 25.797], [9.249, 7.423, 18.348], [1.621, 3.598, 21.156], [9.557, 7.064, 25.371], [8.306, 0.057, 23.791], [6.804, 7.65, 19.611], [1.537, 1.592, 17.008], [4.142, 1.388, 20.856], [7.908, 9.13, 18.567], [3.052, 3.566, 23.787], [9.562, 0.061, 25.37], [8.266, 5.316, 25.745], [8.268, 1.816, 25.746], [2.965, 5.686, 18.311], [3.012, 5.32, 25.741], [3.177, 4.226, 19.703], [3.375, 8.644, 17.278], [6.893, 8.814, 24.274], [3.048, 7.073, 23.785], [0.527, 3.566, 23.979], [3.016, 1.816, 25.74], [4.304, 7.066, 25.37], [5.456, 1.813, 25.797], [6.653, 7.047, 21.495], [6.95, 0.077, 19.997], [8.266, 8.813, 25.747], [6.083, 1.355, 16.741], [5.171, 7.997, 15.598], [6.341, 2.213, 10.17], [4.352, 3.738, 14.409], [7.041, 8.879, 22.193], [8.698, 8.421, 13.707], [1.306, 6.397, 17.436], [4.591, 8.779, 19.188], [7.538, 8.037, 16.692], [7.285, 3.918, 13.242], [2.335, 2.705, 14.597], [2.192, 7.962, 12.699], [9.334, 10.089, 14.988], [3.792, 5.937, 13.68], [10.195, 4.092, 21.008], [4.723, 6.39, 17.785], [2.708, 0.57, 12.871], [5.765, 6.359, 10.095], [10.171, 2.59, 15.513], [1.086, 1.929, 11.961], [6.137, 4.53, 18.256], [0.813, 8.727, 16.306], [7.949, 9.379, 10.27], [4.896, 1.444, 13.523], [2.252, 10.234, 19.587], [8.204, 3.755, 15.321], [0.695, 8.568, 19.17], [6.245, 10.007, 17.557], [3.583, 9.586, 14.746], [3.981, 1.039, 16.842], [9.8, 1.859, 18.602]]}, "structure_after_r2SCAN": {"cell_angstrom": [10.5, 10.5, 31.0], "elements": "O Si Si Si O O O Si O O O Si Si O Si O Si Si Si O Si O O Si O O O Si Si O O O O O Si O O Si O O Si O O O O Si O O Si O O O O Si O Si O O O Si Si O O Si O O O O O O O O Hf O O Hf O O O O Hf O O Hf Hf O Hf O O O Hf O Hf O O O O O Hf O Hf O O O Hf O O Hf O O Hf Hf O O Hf O O O O Hf Hf O O O O Hf O Hf O O Hf O O O Hf O O O Hf O Hf O O Hf Pr Pr Pr O O O Pr O O O O Pr O O O Pr Pr O O Pr O Pr O O Pr Pr O O O Pr", "tags": "111000111110010001101110010110011100010110000011001010110000011100100001212122111212211222111112212121112212111121222211221111222212112222221121111111111111111111111111111111", "positions_angstrom": [[6.203, 9.322, 13.312], [8.757, 7.178, 16.631], [0.945, 7.268, 15.892], [1.159, 3.825, 5.991], [6.919, 7.622, 6.007], [6.469, 1.469, 6.228], [0.155, 4.543, 10.078], [0.349, 5.574, 11.35], [9.551, 1.038, 12.937], [6.935, 0.723, 11.673], [8.863, 2.834, 11.186], [8.874, 3.632, 6.317], [10.361, 4.846, 8.492], [3.601, 4.169, 16.84], [3.841, 4.795, 5.795], [1.033, 4.197, 7.578], [7.846, 0.888, 6.906], [8.222, 4.262, 11.75], [4.21, 9.385, 10.064], [4.77, 3.497, 5.396], [2.461, 6.483, 13.275], [9.869, 0.669, 10.264], [3.22, 7.988, 10.307], [8.081, 8.376, 6.891], [1.217, 0.791, 8.228], [1.644, 5.395, 12.345], [1.856, 8.238, 7.409], [1.343, 2.304, 15.235], [0.575, 10.438, 9.464], [8.982, 2.022, 6.61], [10.392, 9.069, 8.86], [1.204, 0.746, 14.657], [1.896, 6.588, 14.782], [9.914, 6.848, 15.492], [2.26, 1.358, 7.125], [3.602, 4.779, 7.394], [3.718, 9.927, 8.618], [10.028, 1.709, 11.604], [2.317, 4.683, 5.203], [6.876, 6.944, 14.167], [6.291, 0.533, 13.158], [7.567, 8.204, 8.45], [1.594, 2.268, 5.976], [10.159, 4.002, 5.365], [4.715, 6.122, 5.473], [6.066, 3.047, 6.279], [7.318, 7.438, 11.581], [9.473, 5.263, 12.185], [0.318, 7.854, 7.884], [0.245, 6.421, 8.658], [1.426, 9.756, 10.741], [8.157, 9.908, 6.35], [7.106, 0.88, 14.579], [4.162, 3.597, 8.336], [7.294, 4.609, 10.474], [7.386, 8.013, 13.091], [7.372, 3.883, 5.755], [3.384, 2.216, 7.938], [7.768, 0.681, 8.491], [3.17, 9.232, 7.242], [5.41, 7.195, 6.483], [4.466, 3.842, 9.89], [0.558, 7.168, 10.946], [1.813, 8.198, 11.111], [5.585, 6.609, 7.998], [2.811, 0.039, 6.349], [4.069, 0.111, 11.048], [9.612, 7.793, 6.763], [8.996, 4.578, 7.639], [4.389, 8.449, 6.551], [5.712, 3.369, 7.851], [5.657, 8.772, 10.113], [4.681, 0.452, 24.934], [6.175, 3.66, 15.701], [6.154, 0.453, 23.549], [8.691, 10.868, 21.201], [3.389, 9.209, 25.306], [8.674, 7.451, 23.354], [7.354, 2.156, 21.744], [5.585, 2.584, 18.147], [3.391, 2.576, 18.085], [8.677, 3.952, 23.356], [2.852, 7.452, 19.313], [4.682, 3.952, 24.936], [7.266, 5.705, 23.84], [2.031, 2.186, 21.684], [6.244, 2.091, 20.015], [6.149, 7.453, 23.546], [0.582, 2.202, 25.357], [0.582, 9.203, 25.359], [2.755, 10.389, 15.994], [7.661, 5.64, 21.66], [8.732, 3.884, 21.224], [7.369, 3.778, 19.688], [5.165, 6.996, 20.767], [3.428, 0.453, 23.348], [5.829, 9.201, 25.362], [1.963, 9.148, 21.597], [9.934, 3.952, 24.937], [1.634, 3.112, 18.981], [2.015, 5.706, 23.835], [9.595, 9.635, 19.943], [2.283, 5.821, 21.667], [9.57, 2.025, 20.46], [2.019, 2.204, 23.833], [0.898, 7.455, 23.544], [4.374, 9.486, 20.846], [7.269, 2.202, 23.842], [9.68, 10.565, 17.352], [8.101, 2.516, 16.901], [2.961, 0.411, 20.978], [3.313, 7.556, 21.289], [6.154, 3.953, 23.549], [8.045, 5.741, 16.782], [2.018, 9.205, 23.832], [0.903, 0.454, 23.543], [0.58, 5.704, 25.359], [5.827, 5.704, 25.362], [9.484, 7.736, 17.972], [1.889, 3.992, 20.797], [9.931, 7.453, 24.936], [8.68, 0.446, 23.356], [7.138, 7.984, 19.214], [1.821, 1.841, 16.763], [4.284, 1.789, 20.13], [8.206, 9.495, 18.225], [3.426, 3.955, 23.352], [9.936, 0.45, 24.935], [8.64, 5.705, 25.31], [8.642, 2.205, 25.311], [3.156, 5.837, 17.972], [3.386, 5.708, 25.306], [3.572, 4.542, 19.43], [3.615, 8.873, 16.854], [7.267, 9.203, 23.839], [3.422, 7.462, 23.35], [0.901, 3.955, 23.544], [3.39, 2.205, 25.305], [4.678, 7.454, 24.934], [5.83, 2.202, 25.362], [7.012, 7.438, 21.11], [7.337, 0.485, 19.63], [8.64, 9.202, 25.312], [6.354, 1.564, 16.443], [5.015, 8.029, 15.064], [6.589, 2.333, 10.034], [4.615, 3.822, 14.162], [7.403, 9.277, 21.765], [8.785, 8.764, 13.236], [1.394, 6.571, 17.28], [4.936, 8.831, 18.722], [7.854, 8.484, 16.285], [7.303, 3.993, 13.04], [2.505, 2.911, 14.292], [2.225, 7.999, 12.667], [9.442, 10.265, 14.804], [4.02, 6.111, 13.459], [10.471, 4.547, 20.66], [4.875, 6.633, 17.391], [2.724, 0.923, 12.652], [5.705, 6.4, 10.115], [10.469, 3.08, 15.479], [1.053, 2.131, 11.576], [6.27, 4.785, 17.847], [1.024, 8.886, 16.034], [7.964, 9.373, 10.285], [5.028, 1.606, 13.241], [2.345, 10.688, 19.061], [8.444, 4.149, 15.06], [0.958, 8.793, 18.76], [6.472, 10.3, 17.371], [3.617, 9.854, 14.368], [4.24, 1.259, 16.503], [10.136, 2.19, 18.116]]}, "notes_on_the_results": {"known_limit": "Where our DFT code holds a lanthanide's 4f shell in the core, it uses pslibrary's PAW files with an added f projector. That projector was set by agreement with VASP, so a repeat in VASP isn't wholly independent. "}, "run_times": ["melt and quench of 2 cells with the learned potential PET-MAD, 64 runs (174 atoms): 2,315 to 6,805 s each on 4 vCPUs (AMD EPYC, Intel Xeon).", "r²SCAN relaxation in our DFT code, 128 runs (174 atoms): 188 to 1,014 s each on 16 vCPUs (AMD EPYC, Intel Xeon).", "HSE06 single point in our DFT code, 4 runs (174 atoms): 614 to 946 s each on 16 vCPUs (AMD EPYC, Intel Xeon)."]}